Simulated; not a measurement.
{"formula": "C17H14FeO3", "space_group": "P-1", "property": "Mössbauer parameters", "of": {"nucleus": "57Fe"}, "method": {"name": "r²SCAN+rVV10", "program": "dft", "known_error": "In our tests its isomer shifts missed 37 measured ones by 0.07 mm/s on average, and its splittings were typically a quarter off, but far more in FeSi, FeP and FeSe and where d orbitals are nearly degenerate."}, "notes": ["The parameters are for atoms at rest. Velocities are for the γ ray of 14.41 keV. The splitting has the sign of eQVzz, for the excited level's tabulated quadrupole moment Q of +160 mb (Stone, IAEA, INDC(NDS)-0833, 2021).", "The isomer shift is against α-iron, at room temperature, from the density at the nucleus by a straight line that is fitted to the measured shifts of 37 sites.", "The remaining notes are on the crystal's structure and ground state.", "In a crystal of molecules, the gap in r²SCAN+rVV10 was typically 35 to 45% narrower than by G₀W₀ in our tests."], "values": {"sites": {"Fe": {"isomer_shift_mm_per_s": -0.19, "quadrupole_splitting_mm_per_s": -1.36, "Vzz_1e21_V_per_m2": -8.0, "asymmetry": 0.38, "Vzz_axis": "at 20° to its shortest bond (to C)"}}}, "structure": {"cell": {"a": 7.597, "b": 8.015, "c": 11.819, "alpha": 98.35, "beta": 103.78, "gamma": 102.63}, "sites": [["Fe", "2i", 0.1813, 0.426, 0.2762], ["H", "2i", -0.0128, 0.925, 0.1356], ["H", "2i", 0.0379, 0.2085, 0.0508], ["H", "2i", 0.0716, 0.9446, 0.3383], ["H", "2i", 0.1253, 0.6595, 0.6323], ["H", "2i", 0.1249, 0.3711, 0.5467], ["H", "2i", 0.1912, 0.6834, 0.8561], ["H", "2i", 0.1699, 0.4031, 0.7346], ["H", "2i", 0.2218, 0.0226, 0.147], ["H", "2i", 0.2625, 0.4401, 0.9522], ["H", "2i", 0.2993, 0.0661, 0.3516], ["H", "2i", 0.299, 0.0606, 0.5321], ["H", "2i", 0.4498, -0.0054, 0.7058], ["H", "2i", 0.4498, 0.257, 0.0492], ["H", "2i", 0.4563, 0.9666, 0.0757], ["C", "2i", 0.0451, 0.7197, 0.6823], ["C", "2i", 0.0454, 0.1978, 0.1421], ["C", "2i", 0.0821, 0.7335, 0.8064], ["C", "2i", 0.1031, 0.0415, 0.1795], ["C", "2i", 0.1097, 0.22, 0.3759], ["C", "2i", 0.1511, 0.0594, 0.3147], ["C", "2i", 0.1668, 0.2614, 0.5054], ["C", "2i", 0.1626, 0.5601, 0.1711], ["C", "2i", 0.2445, 0.6079, 0.3954], ["C", "2i", 0.2583, 0.1699, 0.5745], ["C", "2i", 0.2537, 0.3228, 0.7754], ["C", "2i", 0.3075, 0.1986, 0.7037], ["C", "2i", 0.3048, 0.3432, 0.8982], ["C", "2i", 0.398, 0.3801, 0.282], ["C", "2i", 0.4107, 0.0939, 0.7601], ["C", "2i", 0.4095, 0.2393, 0.9529], ["C", "2i", 0.4613, 0.1142, 0.883], ["O", "2i", 0.1476, 0.643, 0.0994], ["O", "2i", 0.2921, 0.7305, 0.4708], ["O", "2i", 0.4659, 0.6614, 0.7173]], "relaxed_in": "r²SCAN+rVV10", "starting_structure": "a measured one from the Crystallography Open Database"}, "ground_state": {"method": "r²SCAN+rVV10", "program": "dft", "energy_above_hull_meV_per_atom": 218, "magnetic_order": "none"}, "notes_on_the_results": {"notes": ["By Löwdin's projections, Fe's d orbitals hold 6.86 electrons, and dxy + dx²−y² − (dxz + dyz)/2 − dz² is −0.18, with z along the axis of Vzz. These counts move charge from anions to cations, so they compare only between sites with like neighbours, and to about 0.03 electron. A positive imbalance makes Vzz more positive, but uneven p orbitals, which aren't counted, often outweigh it.", "The remaining notes are on the crystal's structure and ground state.", "Its volume ends 8% smaller than in the measured structure from which it began. The calculation leaves out thermal and zero-point expansion."]}, "run_times": {"this_property": ["r²SCAN+rVV10 single point with electric field gradients (70 atoms, 75 k-points): 76 s on 16 vCPUs (Intel Xeon).", "r²SCAN+rVV10 single point (70 atoms, 75 k-points): 1.9 min on 16 vCPUs (Intel Xeon).", "Together these used 50 vCPU-minutes."]}}